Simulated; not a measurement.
{"formula": "Sr2MnO4", "space_group": "I4/mmm", "property": "surface energy and band edges", "of": {"face": "(1 1 0)", "termination": "half a plane of O, with Sr2MnO2 at 1.34 Å beneath it as cut"}, "method": {"name": "r²SCAN+U (U = 1.7 eV on Mn) on a slab, with HSE06 for the band edges that are marked so", "program": "dft", "known_error": "Magnets with a gap are untested, and on ten faces of other crystals ionisation energies were on average 0.8 eV too low in r²SCAN and 0.4 eV off in HSE06, and up to 1.7 and 1.1 too low. No slab in those tests had a U."}, "notes": ["The slab was started in the crystal's magnetic order, and no other was tried at the face.", "The band edges are the crystal's own, and leave out the face's states in the gap.", "The moments are sizes, for each element's outermost atoms, however deep those lie. Each is within a sphere whose radius is about 0.4 of its atom's shortest bond, so a change in that bond at the face changes the value by that alone.", "The cut leaves half of one plane on each side, and a face that ends in a whole plane can have very different values.", "The cut breaks 23.9 Sr–O (2.62 to 2.68 Å) and 6.0 Mn–O (1.89 Å) bonds per nm², for the two new faces together.", "With a U, the d or f electrons at a face may have several states, and no other was sought.", "The slab is bare and stoichiometric. A learned potential (PET-OMat) chose its cut and starting positions, from which r²SCAN+U relaxed it, with its middle held. A reconstruction may have been missed.", "The remaining notes are on the crystal's structure and ground state.", "In our tests on oxides, the gap in r²SCAN with a U missed measured ones by 0.5 eV on average, and was about as often too wide as too narrow.", "r²SCAN+U can choose the wrong magnetic order, or give one to a crystal that really has none."], "caution": "Some of these results are doubtful; see the notes after them.", "structure": {"cell": {"a": 3.789, "c": 12.494}, "sites": [["Sr", "4e", 0, 0, 0.3557], ["Mn", "2a", 0, 0, 0], ["O", "4c", 0, 0.5, 0], ["O", "4e", 0, 0, 0.1554]], "relaxed_in": "r²SCAN+U (U = 1.7 eV on Mn)", "starting_structure": "a measured one from the Crystallography Open Database", "slab": {"atoms": 42, "thickness_A": 16.1, "surface_cell": {"a": 5.36, "b": 6.8, "gamma": 113.2}}}, "values": {"surface_energy_J_per_m2": 1.15, "ionisation_energy_eV": 5.84, "electron_affinity_eV": 4.62, "ionisation_energy_hse06_eV": 6.58, "electron_affinity_hse06_eV": 4.22, "gap_at_face_eV": 0.79, "filled_surface_states_above_valence_top_eV": 0.43, "tensile_surface_stress_averaged_over_directions_N_per_m": 0.5, "outer_atoms_move_out_from_slab_middle_A": {"O": -0.22}, "moment_within_spheres_of_topmost_atoms_μB": {"Mn": 2.39}, "their_moment_within_spheres_in_the_crystal_μB": {"Mn": 2.55}}, "ground_state": {"method": "r²SCAN+U", "program": "dft", "energy_above_hull_meV_per_atom": 0, "magnetic_order": "antiferromagnetic"}, "notes_on_the_results": {"notes": ["The surface stress isn't converged with thickness: a thinner slab gives 0.2 N/m."]}, "run_times": {"this_property": ["The learned potential PET-OMat, first guess at the structure, which DFT may not use (14 atoms): 8 s on 4 vCPUs (AMD EPYC).", "The learned potential PET-OMat, screening and relaxations of candidate slabs, 4 runs: from 54 s (at most 96 atoms, 1 face) to 4.5 min (at most 200 atoms, 4 faces) on 16 vCPUs (AMD EPYC), summing to 9.2 min.", "r²SCAN+U relaxation in a fixed cell, 6 runs (spin-polarised, cell with vacuum): from 11 s (28 atoms, 9 k-points, 4 steps) to 4.3 min (126 atoms, 6 k-points, 8 steps) on 16 vCPUs (AMD EPYC), summing to 8.0 min.", "r²SCAN+U single point, 5 runs (spin-polarised): from 11 s (14 atoms, 4×4×4 k-mesh) to 60 s (28 atoms, 9 k-points, cell with vacuum) on 4 vCPUs (AMD EPYC), summing to 2.3 min.", "r²SCAN+U single point, 7 runs (spin-polarised): from 13 s (14 atoms, 216 k-points) to 2.2 min (126 atoms, 12 k-points, cell with vacuum) on 16 vCPUs (AMD EPYC), summing to 5.8 min.", "r²SCAN+U single point with band energies, 3 runs (spin-polarised, cell with vacuum): from 58 s (42 atoms, 16 k-points, bands at 28 k-points) to 4.4 min (126 atoms, 12 k-points, bands at 14 k-points) on 16 vCPUs (AMD EPYC), summing to 7.3 min.", "r²SCAN+U single point with band energies (14 atoms, 36 k-points, bands at 1 k-point, spin-polarised): 7 s on 4 vCPUs (AMD EPYC).", "HSE06 single point with band energies (14 atoms, 36 k-points, bands at 1 k-point, spin-polarised): 22 s on 16 vCPUs (AMD EPYC).", "HSE06 single point, 2 runs (28 atoms, 9 k-points, spin-polarised, cell with vacuum): 14 min each on 16 vCPUs (AMD EPYC).", "HSE06 single point (84 atoms, 6 k-points, spin-polarised, cell with vacuum): 4.0 h on 32 vCPUs (AMD EPYC).", "Together these used 142 vCPU-hours.", "These runs were for 3 cuts of its faces together."]}}